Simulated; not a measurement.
{"formula": "Ag2SnSeS2", "space_group": "Cmc2_1", "property": "band gap under pressure", "method": {"name": "r²SCAN+rVV10, from cells of slightly less and more volume with the shape and atoms relaxed, at 0 K", "program": "dft", "known_error": "In our tests of r²SCAN on nine mostly stiff crystals without moments, the gap's dE/d ln V was on average 1.0 eV from the measured one and its dE/dP 7 meV per GPa, though a soft crystal's error per GPa can be many times that."}, "notes": ["The slopes leave out spin–orbit coupling, which can change them.", "The remaining notes are on the crystal's structure and ground state.", "r²SCAN+rVV10 puts Cu's and Ag's filled d levels too high, so such a compound's gap is typically 0.6 to 1.1 eV too narrow, and can close."], "caution": "Some of these results are doubtful; see the notes after them.", "structure": {"cell": {"a": 12.282, "b": 7.174, "c": 6.843}, "sites": [["Ag", "8b", 0.1741, 0.1448, 0], ["Sn", "4a", 0, 0.3286, 0.4623], ["Se", "4a", 0, 0.3274, 0.845], ["S", "8b", 0.164, 0.1797, 0.3644]], "relaxed_in": "r²SCAN+rVV10", "starting_structure": "a calculated one from the Alexandria database"}, "values": {"gap_slope_with_pressure_meV_per_GPa": 12.7, "gap_slope_with_log_volume_eV": -0.67, "least_direct_gap_slope_with_log_volume_eV": -0.67, "hydrostatic_bulk_modulus_GPa": 53.1}, "ground_state": {"method": "r²SCAN+rVV10", "program": "dft", "energy_above_hull_meV_per_atom": 40, "band_gap_eV": 0.43, "band_gap_with_spin_orbit_eV": 0.42, "magnetic_order": "none"}, "notes_on_the_results": {"notes": ["With 2% less and more volume (steps of 0.02 in ln V), and the shape and atoms relaxed, the pressure changes by +1.10 and −1.02 GPa, which is a bulk modulus of 53.1 GPa. Each 1% of volume changes a by 0.39%, b by 0.37% and c by 0.24%.", "The r²SCAN+rVV10 gap changes by +16 meV when squeezed and by −11 meV when stretched, so dE/d ln V is −0.67 eV and dE/dP is 12.7 meV per GPa.", "The gap stays direct, so the least direct gap has nearly the same slope.", "A slope of under 1 eV in the volume is within the method's error, so even its sign is unsure."]}, "run_times": {"this_property": ["r²SCAN+rVV10 relaxation in a fixed cell, 8 runs (12 atoms, 128 k-points): from 20 s (2 steps) to 2.5 min (8 steps) on 16 vCPUs, summing to 10 min.", "r²SCAN+rVV10 single point with band energies, 3 runs (12 atoms, 96 k-points, bands at 39 k-points): 11 to 13 s each on 16 vCPUs (AMD EPYC), summing to 36 s.", "Together these used 2.8 vCPU-hours."]}}